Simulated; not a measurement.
{"formula": "VCoRhCu", "space_group": "F-43m", "property": "plasma frequency and Fermi velocity", "method": {"name": "r²SCAN", "program": "The DFT code and BoltzTraP2 26.3.1", "known_error": "In our tests on 28 metals, its plasma frequencies missed the measured ones by 13% in the median and were mostly too high, most of all in the magnets Fe and FeSn, at 1.7 and 2.6 times the measured."}, "notes": ["BoltzTraP2 interpolated the bands from 189 irreducible k-points. The sums over the Fermi surface are at 300 K, without spin–orbit coupling, averaged over magnetic domains. The plasma frequency is Drude's, unscreened. All electrons are taken to have one mean free path λ, which isn't calculated. Correlations that make electrons heavier are left out.", "These are the figures of the magnetic order that is given, and can change much with that order.", "The remaining notes are on the crystal's structure and ground state.", "r²SCAN puts the magnetic metals Cr, Fe and Co too low in energy beside many of their compounds, so one that has been made can seem unstable, most of all where that element is among its competing phases.", "r²SCAN can give a metal moments that are too large, or that the real one lacks, and can choose the wrong order."], "caution": "The crystal's structure or ground state is in some doubt; see the notes after the results.", "structure": {"cell": {"a": 5.808}, "sites": [["V", "4a", 0, 0, 0], ["Co", "4c", 0.25, 0.25, 0.25], ["Rh", "4d", 0.75, 0.75, 0.75], ["Cu", "4b", 0.5, 0.5, 0.5]], "relaxed_in": "r²SCAN", "starting_structure": "a calculated one from the Alexandria database"}, "values": {"plasma_frequency_eV": 3.18, "rms_fermi_velocity_1e5_m_per_s": 3.38, "resistivity_times_mean_free_path_1e-16_ohm_m2": 17.5}, "ground_state": {"method": "r²SCAN", "program": "dft", "energy_above_hull_meV_per_atom": 92, "magnetic_order": "antiferromagnetic"}, "notes_on_the_results": {"notes": ["On their own k-mesh, these sums have 0.41 states per eV and atom at the Fermi level.", "The remaining notes are on the crystal's structure and ground state.", "In its magnetic order, a distortion strains the crystal by up to 1.5%, which is averaged out in the structure that is given."]}, "run_times": {"this_property": ["r²SCAN single point with band energies, 3 runs (8 atoms, 864 k-points, spin-polarised): from 21 s (bands at 84 k-points) to 49 s (bands at 189 k-points) on 16 vCPUs (Intel Xeon), summing to 1.9 min.", "BoltzTraP2, band interpolation and Boltzmann transport, 2 runs (8 atoms, 12 bands): 5 s (84 irreducible k-points) and 6 s (189 irreducible k-points) on 4 vCPUs (AMD EPYC).", "Together these used 31 vCPU-minutes."]}}